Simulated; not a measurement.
{"formula": "MgHf2ZrRh4", "space_group": "R-3m", "property": "optical response and colour of a metal", "method": {"name": "r²SCAN", "program": "dft", "known_error": "In our tests on 21 metals, its reflectance near 633 nm missed the measured one by 4 percentage points in the median, but by 19 to 28 in copper, TiN and AuAl₂, and in an earlier test by 38 in VN."}, "notes": ["The spectrum is that of independent particles, without local fields or spin–orbit coupling. The free electrons' damping isn't calculated, but taken as 0.1 eV. The transitions between bands are smeared by 0.1 eV, and their lifetimes, which would smooth peaks and dips, are left out.", "A reflectance is a flat surface's at normal incidence, and the colour is that of its mirror reflection in daylight. They and ε are means over polarisations. The film is free-standing and has that mean ε, and the sunlight is AM1.5G. The sphere is far smaller than the wavelength, and a value for a range is a mean over photon energy. The dip is the lowest clear local minimum from 390 to 750 nm, and its place is only rough.", "The lowest plasmon is taken as the first energy at which ε₁ rises through zero with an ε₂ under 2, or under 5 if that zero is sharp. The strongest peak of energy loss can lie far higher. Over 8 eV ε₁ often grazes zero, so the plasmon can be many eV wide, and another zero could have counted. Its energy hasn't been tested against measurement."], "structure": {"cell": {"a": 4.568, "c": 22.362}, "sites": [["Mg", "3a", 0, 0, 0], ["Hf", "6c", 0, 0, 0.255], ["Zr", "3b", 0, 0, 0.5], ["Rh", "6c", 0, 0, 0.1278], ["Rh", "6c", 0, 0, 0.3781]], "relaxed_in": "r²SCAN", "starting_structure": "a calculated one from the Alexandria database"}, "values": {"unscreened_plasma_energy_of_free_electrons_eV": 4.87, "least_unscreened_plasma_energy_over_polarisations_eV": 4.79, "polarisation_of_plasmon_and_onset": "none, as they are those of the mean ε", "lowest_plasmon_eV": 12.58, "interband_onset_eV": null, "reflectance_percent": {"450 nm": 41, "550 nm": 34, "633 nm": 40, "650 nm": 42}, "permittivity_at_633_nm": {"ε1": 1.3, "ε2": 10}, "dip_in_reflectance": {"wavelength_nm": 540, "reflectance_percent": 34}, "interband_ε2": {"0.5 eV": 46, "0.75 eV": 24, "1 eV": 15, "1.25 eV": 14, "1.5 eV": 14, "2 eV": 9.6, "3 eV": 13, "5 eV": 13}, "colour_CIELAB": {"L*": 66, "a*": 6, "b*": -5, "C*": 8}, "sunlight_absorbed_by_an_opaque_piece_percent": 47, "daylight_through_a_10_nm_film_percent": 42, "width_of_hyperbolic_range_eV": 0.0, "absorption_of_a_small_sphere_in_water_um2_per_um3": {"400 to 700 nm": 14, "700 to 1350 nm": 9.1}, "mean_interband_ε2_from_800_to_2500_nm": 20}, "ground_state": {"method": "r²SCAN", "program": "dft", "energy_above_hull_meV_per_atom": 50, "magnetic_order": "none"}, "notes_on_the_results": {"notes": ["The free electrons' plasma energy is 4.87 eV (4.9 across c and 4.8 along c). The mean ε₁ first rises through zero at 1.81 eV, but with an ε₂ of 11 that is too damped to count as a plasmon. The lowest zero that is sharp, or has little loss, is the plasmon at 12.58 eV.", "Up to 8 eV, the mean ε₂ of the transitions between bands has a local peak of 20 at 4.4 eV. It is already over 1 at 0.3 eV, the lowest energy that is looked at, so no onset is given. A clear window, in which it stays under 1 just above the plasmon, is looked for only where the plasmon lies under 5 eV.", "At 633 nm, depending on the polarisation, it reflects 39% across c and 43% along c, a contrast of 4 points.", "Between 0.5 and 5 eV, a small sphere of it in water absorbs with its most prominent peak at 2.00 eV, where its cross-section for each volume is 17 μm² per μm³ and ε is 1.7 + 9.1i. By 5 eV that cross-section has risen further, to 40. The sphere's plasmon needs ε₁ near −3.5 and a small ε₂."]}, "run_times": {"this_property": ["r²SCAN single point with independent-particle optics (8 atoms, 500 k-points, 148 bands, k·p interpolation between the k-points): 2.2 min on 4 vCPUs (Intel Xeon)."]}}